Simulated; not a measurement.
{"series": "Asymmetric high-angle grain boundaries in RhAl (CsCl type)", "what_changes": "the misorientation and the plane, drawn at random from those that fit a small cell, and not from a real film's", "about": "These values are gathered from the members' own records, and the series may have further members that aren't given here. A pair of members is compared in the methods that have both. The methods disagree on it if two put it in opposite orders, each by more than any stated margin, and it's otherwise too close to tell if one is within that margin. Signs are counted likewise. A percentage is null where the mean size is within the margin. Agreement between methods doesn't show that they're right.", "quantities": [{"quantity": "the specific resistance at 300 K, in fΩ m²", "methods_and_checks": ["Plane-wave DFT, of one flat boundary in a small repeat, which r²SCAN relaxed from learned potentials' proposals. A resistance is from the Landauer transmission, and leaves out the perfect crystals' ballistic one. We found no usable measurement of the resistance of a boundary or fault in such a compound. On elemental metals' clean boundaries this method missed its lab check, as in earlier studies, since real polycrystals resisted up to several times as much. These energies haven't been compared with measurements."], "members": [{"member": "asymmetric 21.8° boundary (1 -5 3)/(1 -17 5) (Σ21)", "r²SCAN": 3.12, "PBEsol": 3.01, "LAK": 3.3}, {"member": "asymmetric 27.8° boundary (2 -8 7)/(-10 4 1) (Σ13)", "note": "Fewer than two of the independent searches ended on a form that r²SCAN puts within 0.03 J/m² of this one, so a lower one may well exist. In r²SCAN another form, within 0.04 J/m² of this one, resists 17% more.", "r²SCAN": 3.56, "PBEsol": 3.41, "LAK": 3.86}, {"member": "asymmetric 33.6° boundary (-2 -13 5)/(-3 -3 2) (Σ33)", "note": "In r²SCAN another form, within 0.01 J/m² of this one, resists 6% less.", "r²SCAN": 3.65, "PBEsol": 3.5, "LAK": 3.96}, {"member": "asymmetric 35.4° boundary (1 -4 1)/(-11 -4 5) (Σ27)", "r²SCAN": 3.39, "PBEsol": 3.28, "LAK": 3.58}, {"member": "asymmetric 40.5° boundary (5 -14 3)/(-5 -13 6) (Σ23)", "note": "In r²SCAN another form, within 0.01 J/m² of this one, resists 8% more. In r²SCAN and PBEsol: a crystal's potential in the slab strays from its bulk's by over 0.15 eV somewhere, so the slab may be too short.", "r²SCAN": 3.53, "PBEsol": 3.44, "LAK": 3.75}, {"member": "asymmetric 43.2° boundary (5 -8 4)/(-10 -2 1) (Σ35)", "r²SCAN": 3.31, "PBEsol": 3.19, "LAK": 3.51}, {"member": "asymmetric 44.4° boundary (1 -11 5)/(-1 -1 1) (Σ21)", "note": "In r²SCAN, PBEsol and LAK: a crystal's potential in the slab strays from its bulk's by over 0.15 eV somewhere, so the slab may be too short.", "r²SCAN": 3.55, "PBEsol": 3.41, "LAK": 3.82}, {"member": "asymmetric 46.4° boundary (12 -11 5)/(16 -3 -5) (Σ29)", "note": "In r²SCAN another form, within 0.02 J/m² of this one, resists 15% less. In LAK: a crystal's potential in the slab strays from its bulk's by over 0.15 eV somewhere, so the slab may be too short.", "r²SCAN": 4.53, "PBEsol": 4.37, "LAK": 4.79}, {"member": "asymmetric 48.9° boundary (1 -4 0)/(-10 -2 7) (Σ51)", "r²SCAN": 4.24, "PBEsol": 4.05, "LAK": 4.57}, {"member": "asymmetric 50.1° boundary (2 -3 0)/(-2 8 -7) (Σ39)", "r²SCAN": 4.3, "PBEsol": 4.16, "LAK": 4.56}, {"member": "asymmetric 52.2° boundary (3 -4 0)/(2 -11 10) (Σ75)", "r²SCAN": 5.48, "PBEsol": 5.24, "LAK": 5.91}, {"member": "asymmetric 52.2° boundary (5 -11 3)/(-5 -9 7) (Σ31)", "note": "Atoms in the middle between the two boundaries lie up to 0.2 Å from the crystal's sites, so the junction is strained where it meets the perfect crystals, and a longer cell may give other values. In r²SCAN another form, within 0.01 J/m² of this one, resists 12% less. In r²SCAN, PBEsol and LAK: a crystal's potential in the slab strays from its bulk's by over 0.15 eV somewhere, so the slab may be too short.", "r²SCAN": 4.83, "PBEsol": 4.59, "LAK": 5.24}, {"member": "asymmetric 61.9° boundary (1 -5 5)/(-7 -1 1) (Σ17)", "note": "In r²SCAN another form, within 0.05 J/m² of this one, resists 28% less.", "r²SCAN": 6.18, "PBEsol": 5.82, "LAK": 6.8}], "agreement": {"margin": 0.2, "all methods": {"on_each_member's_sign": {"agree": 13, "disagree": 0}, "on_each_pair's_order": {"agree": 66, "disagree": 0, "too_close_to_tell": 12}}, "PBEsol against r²SCAN": {"on_each_member's_sign": {"agree": 13, "disagree": 0}, "on_each_pair's_order": {"agree": 66, "disagree": 0, "too_close_to_tell": 12}, "mean_difference": -0.169, "mean_absolute_difference_as_percent_of_the_mean_size": 4.1, "mean_absolute_difference_in_changes_between_members_as_percent_of_their_mean_size": 7.6}, "LAK against r²SCAN": {"on_each_member's_sign": {"agree": 13, "disagree": 0}, "on_each_pair's_order": {"agree": 66, "disagree": 0, "too_close_to_tell": 12}, "mean_difference": 0.306, "mean_absolute_difference_as_percent_of_the_mean_size": 7.4, "mean_absolute_difference_in_changes_between_members_as_percent_of_their_mean_size": 12.8}}}, {"quantity": "the energy, in J/m²", "methods_and_checks": ["Plane-wave DFT, of one flat boundary in a small repeat, which r²SCAN relaxed from learned potentials' proposals. A resistance is from the Landauer transmission, and leaves out the perfect crystals' ballistic one. We found no usable measurement of the resistance of a boundary or fault in such a compound. On elemental metals' clean boundaries this method missed its lab check, as in earlier studies, since real polycrystals resisted up to several times as much. These energies haven't been compared with measurements."], "members": [{"member": "asymmetric 21.8° boundary (1 -5 3)/(1 -17 5) (Σ21)", "r²SCAN": 1.75, "PBEsol": 1.7, "RPBE": 1.48}, {"member": "asymmetric 27.8° boundary (2 -8 7)/(-10 4 1) (Σ13)", "note": "Fewer than two of the independent searches ended on a form that r²SCAN puts within 0.03 J/m² of this one, so a lower one may well exist. In r²SCAN another form, within 0.04 J/m² of this one, resists 17% more.", "r²SCAN": 1.79, "PBEsol": 1.76, "RPBE": 1.52}, {"member": "asymmetric 33.6° boundary (-2 -13 5)/(-3 -3 2) (Σ33)", "note": "In r²SCAN another form, within 0.01 J/m² of this one, resists 6% less.", "r²SCAN": 1.69, "PBEsol": 1.63, "RPBE": 1.42}, {"member": "asymmetric 35.4° boundary (1 -4 1)/(-11 -4 5) (Σ27)", "r²SCAN": 1.76, "PBEsol": 1.71, "RPBE": 1.49}, {"member": "asymmetric 40.5° boundary (5 -14 3)/(-5 -13 6) (Σ23)", "note": "In r²SCAN another form, within 0.01 J/m² of this one, resists 8% more. In r²SCAN and PBEsol: a crystal's potential in the slab strays from its bulk's by over 0.15 eV somewhere, so the slab may be too short.", "r²SCAN": 1.72, "PBEsol": 1.68, "RPBE": 1.46}, {"member": "asymmetric 43.2° boundary (5 -8 4)/(-10 -2 1) (Σ35)", "r²SCAN": 1.73, "PBEsol": 1.69, "RPBE": 1.47}, {"member": "asymmetric 44.4° boundary (1 -11 5)/(-1 -1 1) (Σ21)", "note": "In r²SCAN, PBEsol and LAK: a crystal's potential in the slab strays from its bulk's by over 0.15 eV somewhere, so the slab may be too short.", "r²SCAN": 1.7, "PBEsol": 1.64, "RPBE": 1.43}, {"member": "asymmetric 46.4° boundary (12 -11 5)/(16 -3 -5) (Σ29)", "note": "In r²SCAN another form, within 0.02 J/m² of this one, resists 15% less. In LAK: a crystal's potential in the slab strays from its bulk's by over 0.15 eV somewhere, so the slab may be too short.", "r²SCAN": 1.65, "PBEsol": 1.61, "RPBE": 1.4}, {"member": "asymmetric 48.9° boundary (1 -4 0)/(-10 -2 7) (Σ51)", "r²SCAN": 1.84, "PBEsol": 1.8, "RPBE": 1.55}, {"member": "asymmetric 50.1° boundary (2 -3 0)/(-2 8 -7) (Σ39)", "r²SCAN": 1.74, "PBEsol": 1.7, "RPBE": 1.47}, {"member": "asymmetric 52.2° boundary (3 -4 0)/(2 -11 10) (Σ75)", "r²SCAN": 1.72, "PBEsol": 1.66, "RPBE": 1.45}, {"member": "asymmetric 52.2° boundary (5 -11 3)/(-5 -9 7) (Σ31)", "note": "Atoms in the middle between the two boundaries lie up to 0.2 Å from the crystal's sites, so the junction is strained where it meets the perfect crystals, and a longer cell may give other values. In r²SCAN another form, within 0.01 J/m² of this one, resists 12% less. In r²SCAN, PBEsol and LAK: a crystal's potential in the slab strays from its bulk's by over 0.15 eV somewhere, so the slab may be too short.", "r²SCAN": 1.71, "PBEsol": 1.65, "RPBE": 1.44}, {"member": "asymmetric 61.9° boundary (1 -5 5)/(-7 -1 1) (Σ17)", "note": "In r²SCAN another form, within 0.05 J/m² of this one, resists 28% less.", "r²SCAN": 1.76, "PBEsol": 1.76, "RPBE": 1.51}], "agreement": {"margin": 0.03, "all methods": {"on_each_member's_sign": {"agree": 13, "disagree": 0}, "on_each_pair's_order": {"agree": 43, "disagree": 0, "too_close_to_tell": 35}}, "PBEsol against r²SCAN": {"on_each_member's_sign": {"agree": 13, "disagree": 0}, "on_each_pair's_order": {"agree": 44, "disagree": 0, "too_close_to_tell": 34}, "mean_difference": -0.0438, "mean_absolute_difference_as_percent_of_the_mean_size": 2.5, "mean_absolute_difference_in_changes_between_members_as_percent_of_their_mean_size": 32.2}, "RPBE against r²SCAN": {"on_each_member's_sign": {"agree": 13, "disagree": 0}, "on_each_pair's_order": {"agree": 43, "disagree": 0, "too_close_to_tell": 35}, "mean_difference": -0.267, "mean_absolute_difference_as_percent_of_the_mean_size": 15.4, "mean_absolute_difference_in_changes_between_members_as_percent_of_their_mean_size": 19.4}}}]}